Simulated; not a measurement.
{"formula": "SnGe7", "space_group": "P-43m", "property": "dilute substitutional solute", "of": {"solute": "In"}, "method": {"name": "r²SCAN supercell, relaxed in a fixed cell and corrected for its strain", "program": "dft", "known_error": "In pure non-magnetic metals, plain r²SCAN missed 22 measured heats of solution by 0.13 eV on average and up to 0.5, 32 changes of volume by 0.6 Å³ and up to 3.8, with transition metals' the worst, and 18 bindings with a vacancy by 0.07 eV and up to 0.2, and all three heats at saturation were 0.3 to 0.7 eV too high; no compound was checked."}, "notes": ["One atom of In took the place of one of Ge or Sn in a supercell of 48 atoms that repeats every 10.0 Å, and the atoms were relaxed in the fixed cell. Each of three unlike sites was calculated.", "No site between the atoms was calculated. Each relaxation kept its starting symmetry, so a lower form with less would have been missed. Zero-point motion and the entropy of vibrations are left out.", "An element's sites are numbered in the order in which the structure lists them.", "The values leave out spin–orbit coupling.", "The remaining notes are on the crystal's structure and ground state.", "r²SCAN puts grey tin, the reference for Sn, about 0.1 eV per atom too far below white tin, the metal (against the real difference in Mehl et al., arXiv:2010.07168). So a metal's formation energy can be about 0.1 eV too high for each Sn atom, as our fit to measured intermetallics also finds, with a wide scatter. That changes its energy above the hull only where elemental Sn is a competing phase."], "caution": "Some of these results are doubtful; see the notes after them.", "structure": {"cell": {"a": 5.795}, "sites": [["Sn", "1a", 0, 0, 0], ["Ge", "3c", 0, 0.5, 0.5], ["Ge", "4e", 0.2584, 0.2584, 0.2584]], "relaxed_in": "r²SCAN", "starting_structure": "an ordered model of a disordered alloy, made by putting other elements into a structure from the Materials Project or the Crystallography Open Database and relaxing it with the learned potential PET-OMat"}, "values": {"replaces": "Ge", "site": ["Ge", "3c", 0, 0.5, 0.5], "heat_of_solution_from_its_element_eV": 0.32, "chemical_potential_of_the_replaced_atom_for_that_heat_from_its_element_eV": 0.0, "heat_of_solution_at_saturation_eV": 0.32, "change_of_volume_Å3_per_solute_atom": 10.7}, "ground_state": {"method": "r²SCAN", "program": "dft", "energy_above_hull_meV_per_atom": 35, "magnetic_order": "none"}, "notes_on_the_results": {"notes": ["Its heat of solution on Ge1 is 0.32 eV, counted from tetragonal In (space group I4/mmm). That is for the growth of the host that favours the solute most, with a chemical potential, counted from the element at 0 K, of 0.00 eV for Ge, in equilibrium with elemental Sn. It would be 0.37 eV on Sn and 0.50 eV on Ge2, in the growth that favours each. None of the compounds of In that were calculated would form first in that growth, so the heat at saturation is the same. The higher that is, the less dissolves. The host lies 35 meV per atom above its competing phases, which set the chemical potentials. Its own atoms' are on average that much higher, and one element's may be several times that, which would shift the heats.", "Relaxing moves the nearest atoms: 4 Ge by 0.11 Å outwards on average. By the cell's stress and the host's bulk modulus, each atom of In would swell the crystal by 10.7 Å³, or 44% of a mean atom's volume. For the fixed cell's strain, 0.01 eV has been taken off its energy there. No moment was put on the solute.", "Only the neutral solute was calculated. The host's bands only touch or overlap slightly, so the real crystal may have a gap, and a charged solute may then cost less.", "The remaining notes are on the crystal's structure and ground state.", "The ground state's bands, in r²SCAN, touch or overlap only slightly, and that functional can close a real gap."]}, "run_times": {"this_property": ["Choice of a supercell: 3 s on 16 vCPUs (AMD EPYC).", "r²SCAN single point, 3 runs (8 atoms, 864 k-points): 65 to 88 s each on 4 vCPUs (AMD EPYC), summing to 3.7 min.", "r²SCAN single point, 3 runs (48 atoms, 144 k-points): 3.1 to 4.9 min each on 16 vCPUs (AMD EPYC), summing to 11 min.", "r²SCAN relaxation in a fixed cell, 6 runs (48 atoms, 18 k-points): from 42 s (4 steps) to 1.7 min (5 steps) on 16 vCPUs (AMD EPYC), summing to 6.0 min.", "Together these used 4.9 vCPU-hours.", "Its runs, timed or not, include those on the perfect crystal, but not any shared ones behind its elements' energies and its competing phases."]}}